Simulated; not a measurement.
{"material": "amorphous Al₀.₈Hf₀.₂O₁.₆ on GaN", "family": "amorphous insulators on GaN and silicon carbide", "design": {"channel": "GaN", "host": "Al", "guest": "Hf", "share": 0.2, "nitrogen": 0}, "what": "band alignment of amorphous Al₀.₈Hf₀.₂O₁.₆ on GaN(0001)", "method": "The line-up is the mean of 10 stacks in r²SCAN, and the insulator's edges are the median of 6 vibrating cells in dielectric-dependent PBE0. All were quenched with the learned potential PET-MAD. The channel's edges are HSE06's, with spin–orbit coupling. The code is our DFT code, but for the channel's lattice and spin–orbit shift and the permittivity, which are VASP's. The interfaces are abrupt, with no interlayer. A stack has a gap if r²SCAN gives it over 0.3 eV at its one k-point. The others are averaged in, and the barriers are unsound if they are the majority. VASP is version 6.6.1, in our patched build r9 for the channel, and our patched build r10 for the permittivity. Stacks and cells of the glass are tested by their structures, with limits of our own, and those that fail are left out of the means. A stack fails if no chain of bonds leads through its insulator, if it holds a molecule of N₂, or if it partly crystallised. A cell of the glass fails for either of the last two reasons, and also counts as partly crystallised if neighbouring cations' bond-order vectors q₆ overlap by over 0.5 on average. One with a bond between two anions is also run in r²SCAN on 2×2×2 k-points, and fails unless it has a gap of at least 0.5 eV there. Any that fail several tests are counted under only one. The method's own check against measurements was made without these tests. PET-MAD gives forces in two ways, as the gradient of its energy and by a quicker direct prediction, which needn't agree with it. The glass alone was quenched with the gradient. The stacks, and the glasses in the method's own check against measurements, were quenched with the direct forces. On average, the middles of the stacks' films are 82% as dense as the glass. The optical permittivity is from r²SCAN in VASP.", "check_against_measurements": {"summary": "Barriers for holes were compared with 18 photoemission values from three groups, mostly of simple oxides on GaN. A change of insulator within one group's values was 0.63 eV off, against 1.03 eV for predicting no change, but among the metal oxides alone it was hardly better than predicting no change. Barriers for electrons failed the same check (1.6 eV off, no better than no change), and oxynitrides, the interface's own dipole and the other properties are unchecked.", "properties": {"barrier for holes": {"bar": "missed, with an error in a change of 0.63 eV, where 0.5 was allowed and predicting no change gives 1.03", "least_change_taken_as_resolved": "0.65 eV"}}, "failed": {"barrier for electrons": "an error in a change of 1.63 eV, against a bar of 0.50 and 1.60 for predicting no change"}}, "known_limit": "Against 12 measured cases on GaN and SiC, ten of this method's conduction edges were within about 0.8 eV, as often high as low. MgO's was about 3 eV too low, and that of an oxide of Al and Ti 1.5 eV too high. So a change in the barrier for electrons between insulators was no better than predicting none.", "caveats": ["By our own rule, a cell is partly crystallised if its cations' strongest Bragg peak is over half a perfect crystal's. Glassy ones have 0.15 to 0.4 of it, and some lie between.", "The hybrid's gaps of these glasses can miss those of real films by about 2 eV either way. Silica's is 9.9 eV against a measured 8.9 (Afanas'ev and Stesmans, 2000), and MgO's barriers on GaN are 2.3 eV for holes and 0.1 for electrons, against a measured 1.2 and 2.8 (Supardan and colleagues, 2019)."], "against_photoemission": "This very pair wasn't compared. In the check's Al₂O₃ on GaN, the insulator's conduction edge over the channel's valence edge is 0.13 eV above the median of 3 series of measurements (whose values span 0.8 eV), and the barrier for holes is within 0.1 eV of the median of 2 series of measurements (whose values span 0.8 eV). This design may miss by another amount.", "percent_of_stacks_with_a_gap": 100.0, "channel_gap_ev": 3.154, "values": {"electron_barrier_ev": 2.459, "hole_barrier_ev": 1.423, "insulator_gap_ev": 7.037, "density_g_cm3": 4.668, "optical_permittivity": 3.088}, "standard_errors_of_sampling": {"electron_barrier_ev": 0.147, "hole_barrier_ev": 0.149, "insulator_gap_ev": 0.037, "density_g_cm3": 0.026, "optical_permittivity": 0.014}, "tests_of_the_structures": {"stacks": {"calculated": 10, "passed": 10}, "cells_of_the_glass": {"calculated": 6, "passed": 6}}, "definitions": "The barrier for holes is the channel's valence edge less the insulator's, and that for electrons is the insulator's conduction edge less the channel's. By our own rule, the glass's valence edge passes over one filled level for every 20 anions, which in oxides usually puts it 0.2 to 0.7 eV under the highest, and with nitrogen can put it further. Its conduction edge passes over up to as many empty levels that are spread over fewer than ten atoms.", "run_times": ["r²SCAN and HSE06 on the channel's crystal in our DFT code (4 atoms): 11 s on 16 vCPUs (Intel Xeon).", "melt and quench of the insulator on the channel with PET-MAD, 10 runs (294 atoms): 1,161 to 2,501 s each on 16 vCPUs (AMD EPYC).", "r²SCAN relaxation of the stack in our DFT code, 10 runs (384 atoms): 288 to 586 s each on 16 vCPUs (AMD EPYC, Intel Xeon).", "melt, quench and vibrations of the glass with PET-MAD, on its energy's gradient, 6 runs (117 atoms): 4,605 to 6,360 s each on 4 vCPUs (AMD EPYC).", "r²SCAN relaxation of the glass in our DFT code, 6 runs (117 atoms): 74 to 332 s each on 16 vCPUs (AMD EPYC).", "levels of the glass in our DFT code, once with HSE06 and twice with dielectric-dependent PBE0, 6 runs (117 atoms): 200 to 386 s each on 16 vCPUs (AMD EPYC)."]}